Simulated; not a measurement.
{"formula": "AgPd(CO3)2", "space_group": "P-1", "property": "orbital make-up of the electronic states", "method": {"name": "r²SCAN, with Löwdin's projections of the states", "program": "our DFT code", "known_error": "In our tests on 61 crystals, our DFT code and VASP agreed within 0.05 eV on a centre and 1 point on a share nine times in ten, but another choice of orbitals often changes a share by 10 to 60% of itself, and typically moves a centre by 0.1 eV, or by 0.3 for an early metal's d and 0.7 for a metal's p."}, "notes": ["Our DFT code projects the states on free atoms' orbitals, made orthogonal by Löwdin's method, and our own script averages over energy, so counts and shares are approximate.", "A shell's centre is the mean energy of the middle 80% of its filled states, over all its element's atoms, and its marks are the means around their 10% and 90% points. Its count includes its share of the bonds, so a formally empty shell has one too.", "What a shell has below the lowest energy that is counted, as in the 2s bands of N, O and F, is left out, so its count can be short.", "Energies are from the valence-band top, and states are counted down to −12 eV. A shell may have gaps between its marks, so its centre is a mean and needn't be a level. Weight in a distant band can pull a mark far out, and the centre too.", "The shares of the highest filled and the lowest empty state are means over any states that are degenerate with them. Those within 0.3 eV can differ, since a flatter band nearby can outweigh that state.", "The rest of the states lies in shells that aren't named, such as most elements' outer s, or in no orbital, as between the atoms. Most metals' empty p shells aren't projected on, so their neighbours' counts and shares take in part of that weight.", "The remaining notes are on the crystal's structure and ground state.", "r²SCAN can choose the wrong magnetic order, or give one to a crystal that really has none."], "caution": "The crystal's structure or ground state is in some doubt; see the notes after the results.", "structure": {"cell": {"a": 4.706, "b": 4.871, "c": 6.176, "alpha": 90.59, "beta": 111.68, "gamma": 118.52}, "sites": [["Ag", "1a", 0, 0, 0], ["Pd", "1g", 0, 0.5, 0.5], ["C", "2i", 0.4827, 0.2512, 0.7128], ["O", "2i", 0.2176, 0.2694, 0.7149], ["O", "2i", 0.2491, 0.4922, 0.2918], ["O", "2i", 0.4815, 0.9921, 0.7298]], "relaxed_in": "r²SCAN", "starting_structure": "a calculated one from the Alexandria database"}, "values": {"filled_shells": {"Ag 4d": {"electrons_per_atom": 9.9, "centre_eV": -1.5, "lower_mark_eV": -3.3, "upper_mark_eV": -0.4}, "Pd 4d": {"electrons_per_atom": 8.3, "centre_eV": -3.13, "lower_mark_eV": -6.8, "upper_mark_eV": -1.2}, "C 2p": {"electrons_per_atom": 1.4, "centre_eV": -7.44, "lower_mark_eV": -8.4, "upper_mark_eV": -4.6}, "O 2p": {"electrons_per_atom": 4.7, "centre_eV": -4.8, "lower_mark_eV": -8.8, "upper_mark_eV": -1.5}}, "shares_within_0.3_eV_of_the_valence_band_top_percent": {"O 2p": 42, "Ag 4d": 39, "Pd 4d": 16, "C 2p": 1, "the rest": 3}, "shares_within_0.3_eV_of_the_conduction_band_bottom_percent": {"Pd 4d": 49, "O 2p": 40, "Ag 4d": 3, "C 2p": 2, "the rest": 6}, "shares_of_the_highest_filled_state_percent": {"O 2p": 41, "Ag 4d": 31, "Pd 4d": 24, "C 2p": 1, "the rest": 4}, "shares_of_the_lowest_empty_state_percent": {"Pd 4d": 47, "O 2p": 42, "C 2p": 2, "Ag 4d": 2, "the rest": 8}}, "ground_state": {"method": "r²SCAN", "program": "our DFT code", "energy_above_hull_meV_per_atom": 34, "magnetic_order": "antiferromagnetic", "kind_of_order_is_decided_in_this_method": false}, "notes_on_the_results": {"notes": ["The remaining notes are on the crystal's structure and ground state.", "The crystal's relaxation began in space group R-3 with 10 atoms in the primitive cell, and didn't keep that symmetry.", "The magnetic order is undecided, since the lowest states are too close to rank with confidence.", "Without a U, the gap in r²SCAN of a compound with moments on an open d shell can be several times too narrow."]}, "run_times": {"this_property": ["Our DFT code, r²SCAN single point with density of states (20 atoms, 120 k-points, 960-point k-mesh for the density of states, spin-polarised): 73 s on 16 vCPUs (AMD EPYC)."]}}